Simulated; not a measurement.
{"property": "adsorption energy", "adsorbate": "WF6", "adsorbate_name": "tungsten hexafluoride", "adsorbate_formula": "F6W", "surface": "Mo(110), with half a layer of O in threefold hollows (2×1)", "series": ["Adsorption of compounds of W on Mo(110), with half a layer of O in threefold hollows (2×1), changing the ligands", "Adsorption of the compounds MF6 on Mo(110), with half a layer of O in threefold hollows (2×1), changing the central atom M", "Adsorption of WF6 on metals with adsorbed O, changing the metal, with its usual cover of O", "Adsorption of WF6 on the metals, nitrides and oxides that meet in selective deposition, changing the surface"], "definition": "The energy of the slab with one adsorbate, less those of the relaxed clean slab and the free adsorbate, so that a negative one means binding. It has no zero-point, thermal or spin–orbit term.", "method": "Plane-wave PAW DFT, with a dipole correction and Gaussian smearing of 0.2 eV, extrapolated to none. r²SCAN+rVV10 relaxed the slabs at a cutoff of 570 eV with a Γ-centred 3×3 mesh. rev-vdW-DF2 and vdW-DF2 each relaxed the lowest structure and its references again, with no search of its own (so a looser form may be lower in it) and with the slab scaled to its own lattice, at 510 eV (570 for vdW-DF2). The free adsorbate is in a box, at Γ with 0.01 eV of smearing. The DFT code's cutoffs are the middle of a smooth edge, and its single points have its search for lower electronic states. The slab's runs have no spin, and that with the adsorbate was tested for a magnetic state.", "slab": "The slab was cut from the bulk crystal, with 4 atomic layers. The lowest 2 are held at the bulk's places. Its cell has 64 Mo and 8 O, and one adsorbate on one side, which is 0.89 per nm².", "search": "The learned potential PET-MAD with D3 and another learned potential proposed poses from 240 starts and 48 further moves. DFT took a few steps in 10 trials, and went on to relax 2. The search was for the whole molecule, and didn't look for its reactions, whose products may lie much lower. Starts were put in contact, so a barrier may lie between the gas and a structure here.", "known_errors": "This sort of face wasn't checked against measurements. On others r²SCAN+rVV10 mostly bound small adsorbates too strongly, with mean errors of 23% for atoms, radicals and CO on bare metals, 31% for other molecules there and 41% on bare conducting compounds. Against the RPA on its own structures, on Cu, Ru, Mo and TiN, r²SCAN+rVV10 bound molecules more strongly by 0.42 eV on average (44%, in 38 cases), and atoms and radicals by 0.45 eV (12%, in 17). rev-vdW-DF2 did so by 21% and 13%. In 70 random cases, two searches that were at least as thorough as this one differed by over 0.05 eV in five (by up to 1.2 eV, or about 50%), and in a sixth only one of them found a minimum with the molecule whole. So a lower structure is missed in a few per cent or more. In 25 cases, 1.3 to 2 times the area moved the energy by 0.02 eV on average (1%), and 0.19 at most. On ten metallic faces two more held layers moved CO's and O's energies by 0.06 eV on average (2%), and by 0.13 at most.", "notes": ["The pattern of O is borrowed from W(110)."], "adsorption_energy_eV": {"r²SCAN+rVV10": -0.87, "rev-vdW-DF2": -0.42, "vdW-DF2": -0.34}, "agreement": "The 3 functionals agree on the sign. They span 0.53 eV, or 61% of r²SCAN+rVV10's value.", "log10_of_the_desorption_rate_per_s": {"about": "Only an estimate, which takes the binding energy for the barrier. Its prefactor of 1e16 per second is assumed, and could be off by two or three powers of ten. Each 0.1 eV of error in the energy is about another, and r²SCAN+rVV10 mostly binds too strongly, so the true rate is probably higher, and may lie outside the range. A reaction may come first.", "150 °C": {"r²SCAN+rVV10": 6, "range_over_the_functionals": [6, 12]}, "300 °C": {"r²SCAN+rVV10": 8, "range_over_the_functionals": [8, 13]}}, "in_r²SCAN+rVV10": {"geometry": {"about": "A bond here is a distance within 0.4 Å of the sum of two covalent radii, or 0.3 Å with H.", "binding": "Its W is bonded to 1 O of the surface; 2 of its F are each bonded to 1 Mo of the surface.", "bonds_to_the_surface": {"adsorbate W (which had bonds to 6 F) to surface O (which had bonds to 3 Mo)": {"ang": [1.97], "bond_index_ICOBI": [0.68]}, "adsorbate F (which had bonds to 1 W) to surface Mo (which had 1 O among its neighbours)": {"ang": [2.17, 2.23], "bond_index_ICOBI": [0.24, 0.19]}}, "height_of_its_lowest_F_over_the_outermost_O_ang": 0.96, "its_most_changed_bonds_free_and_adsorbed_ang": {"W–F": [[1.838, 2.081], [1.838, 2.022], [1.838, 1.87], [1.838, 1.846]]}, "largest_move_in_the_slab_but_for_H_ang": {"Mo": 0.17}, "shortest_distance_to_its_periodic_images_ang": 7.59}, "parts_of_the_energy_eV": {"straining_the_slab": 0.5, "straining_the_adsorbate": 2.98, "joining_the_two_in_those_shapes": -4.35}, "rVV10's_term_within_the_whole_eV": -0.51, "bader_charges_e": {"net_on_the_adsorbate's_atoms": -0.36, "at_its_closest_bonds_before_and_after": {"adsorbate W (which had bonds to 6 F)": [3.51, 3.36], "surface O (which had bonds to 3 Mo)": [-1.09, -1.19], "adsorbate F (which had bonds to 1 W)": [-0.58, -0.7], "surface Mo (which had 1 O among its neighbours)": [0.37, 0.48]}}, "dipole_of_the_free_adsorbate_debye": 0.0, "work_function_clean_and_covered_eV": [5.17, 5.77], "d_band_centre_of_the_clean_site_from_the_fermi_level_eV": {"Mo": -0.37}, "other_relaxed_structures": [{"binding": "2 of its F are each bonded to 1 Mo of the surface.", "closest_bonds": ["adsorbate F (which had bonds to 1 W) to surface Mo (which had 1 O among its neighbours), 2.41 Å", "adsorbate F (which had bonds to 1 W) to surface Mo (which had 1 O among its neighbours), 2.46 Å"], "energy_from_the_same_zero_eV": -0.66}], "structure": {"about": "In Å, from the slab's nearest atom, with z along the outward normal.", "cell_ang": [[10.891, 0.0, 0.0], [-3.63, 10.268, 0.0], [0.0, 0.0, 29.0]], "adsorbate": ["W -0.65 0.04 1.86", "F -1.93 -0.52 3.07", "F 1.07 0.75 2.05", "F 0.26 -1.41 2.54", "F -0.96 1.66 2.68", "F -1.55 -1.55 0.87", "F -2.23 0.76 0.83"], "nearest_atoms_of_the_slab": ["O 0.00 0.00 0.00", "Mo -1.50 -1.05 -1.24", "Mo -2.36 1.61 -1.22", "O -0.80 2.58 -0.15", "O 0.90 -2.63 -0.14", "Mo -0.52 -3.51 -1.31", "Mo -4.06 -1.06 -1.27", "Mo -3.14 -3.63 -1.26", "O -4.57 -2.68 -0.15", "O -5.46 -0.11 -0.15", "Mo 0.53 1.59 -1.29", "Mo -4.94 1.53 -1.25", "Mo 1.42 -1.01 -1.24"]}}, "as_the_other_functionals_relaxed_it": {"rev-vdW-DF2": {"lattice_longer_by_percent": 0.1, "bond_from_its_W_to_O_ang": 2.0}, "vdW-DF2": {"lattice_longer_by_percent": 2.7, "bond_from_its_W_to_O_ang": 2.02}}, "orbital_levels_from_the_vacuum_eV": {"about": "An empty level within 1.2 eV of the vacuum is left out.", "r²SCAN+rVV10": {"free_adsorbate": {"highest_filled": -11.17, "lowest_empty": -5.23}}}, "runs_below": "They are those on the slab with its adsorbate, and any that ran out of memory. The references' had like inputs, and are left out with their warnings. The first steps were stopped after six on purpose, which the DFT code can call a failure.", "run_times": ["relaxations with a learned potential, and not DFT (79 atoms): 29 s on one shared H100.", "search for poses with the learned potential PET-MAD-S 1.6.0 and D3 (79 atoms): 515 s on 16 vCPUs (Intel Xeon).", "r²SCAN+rVV10 first steps from several poses in the DFT code, 3 runs (79 atoms): 1,551 to 2,821 s each on 8 vCPUs (AMD EPYC).", "r²SCAN+rVV10 single point, 2 runs (79 atoms): 344 to 1,253 s each on 16 vCPUs (AMD EPYC).", "run in the DFT code that needed more memory, 2 runs: 188 to 353 s each on 8 vCPUs (AMD EPYC).", "rev-vdW-DF2 relaxation (79 atoms): 271 s on 8 vCPUs (AMD EPYC).", "rev-vdW-DF2 single point (79 atoms): 85 s on 16 vCPUs (AMD EPYC).", "vdW-DF2 relaxation (79 atoms): 197 s on 16 vCPUs (AMD EPYC).", "vdW-DF2 single point (79 atoms): 99 s on 16 vCPUs (AMD EPYC)."]}